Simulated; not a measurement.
{"formula": "ScFeCo2", "space_group": "R-3m", "property": "orbital make-up of the electronic states", "method": {"name": "r²SCAN, with Löwdin's projections of the states", "program": "our DFT code", "known_error": "In our tests on 61 crystals, our DFT code and VASP agreed within 0.05 eV on a centre and 1 point on a share nine times in ten, but another choice of orbitals often changes a share by 10 to 60% of itself, and typically moves a centre by 0.1 eV, or by 0.3 for an early metal's d and 0.7 for a metal's p."}, "notes": ["Our DFT code projects the states on free atoms' orbitals, made orthogonal by Löwdin's method, and our own script averages over energy, so counts and shares are approximate.", "A shell's centre is the mean energy of the middle 80% of its filled states, over all its element's atoms, and its marks are the means around their 10% and 90% points. Its count includes its share of the bonds, so a formally empty shell has one too.", "Energies are from the Fermi level, and states are counted down to −12 eV, or −17 for Sc 3d. A shell may have gaps between its marks, so its centre is a mean and needn't be a level. Weight in a distant band can pull a mark far out, and the centre too.", "Densities of states are of both spins, and are converged to about 5%, except beside narrow peaks and in dips. Those at the Fermi level are averaged over about 0.1 eV, so beside a steep edge they take in its tail.", "The rest of the states lies in shells that aren't named, such as most elements' outer s, or in no orbital, as between the atoms. Most metals' empty p shells aren't projected on, so their neighbours' counts and shares take in part of that weight.", "The d shell of Sc is wide enough to take in part of the neighbours' states, so its weight in the filled states and at the Fermi level can be too high.", "The remaining notes are on the crystal's structure and ground state.", "r²SCAN puts the magnetic metals Cr, Fe and Co too low in energy beside many of their compounds, so one that has been made can seem unstable, most of all where that element is among its competing phases.", "r²SCAN can give a metal moments that are too large, or that the real one lacks, and can choose the wrong order."], "values": {"filled_shells": {"Sc 3d": {"electrons_per_atom": 1.9, "centre_eV": -2.16, "lower_mark_eV": -4.5, "upper_mark_eV": -0.5}, "Fe 3d": {"electrons_per_atom": 6.7, "centre_eV": -2.9, "lower_mark_eV": -4.6, "upper_mark_eV": -1.1}, "Co 3d": {"electrons_per_atom": 7.8, "centre_eV": -2.52, "lower_mark_eV": -4.3, "upper_mark_eV": -1.0}}, "states_at_the_fermi_level_per_eV_per_atom": 0.66, "mean_states_per_eV_per_atom_in_ranges_from_the_fermi_level": {"−1.5 to 0 eV": 0.95, "−0.3 to 0 eV": 0.76, "0 to 0.3 eV": 0.56, "0 to 1.5 eV": 0.98}, "shares_at_the_fermi_level_percent": {"Co 3d": 55, "Sc 3d": 15, "Fe 3d": 14, "the rest": 15}, "states_at_the_fermi_level_per_eV_per_atom_of_its_element": {"Sc 3d": 0.4, "Fe 3d": 0.37, "Co 3d": 0.73}}, "structure": {"cell": {"a": 4.93, "c": 23.241}, "sites": [["Sc", "3a", 0, 0, 0], ["Sc", "6c", 0, 0, 0.1425], ["Fe", "3b", 0, 0, 0.5], ["Fe", "6c", 0, 0, 0.3344], ["Co", "18h", 0.1642, 0.8358, 0.2499]], "relaxed_in": "r²SCAN", "starting_structure": "a calculated one from the Alexandria database"}, "ground_state": {"method": "r²SCAN", "program": "our DFT code", "energy_above_hull_meV_per_atom": 41, "magnetic_order": "ferromagnetic"}, "notes_on_the_results": {"notes": ["Within 1.5 eV of the Fermi level the density of states, per eV and atom and averaged over about 0.1 eV, is highest (1.59) at the lower end of that range. Within 1.5 eV of the Fermi level it is lowest (0.48) at −0.70 eV."]}, "run_times": {"this_property": ["Our DFT code, r²SCAN single point with density of states (12 atoms, 9×9×9 k-mesh, 16×16×16 k-mesh for the density of states, spin-polarised): 99 s on 16 vCPUs (AMD EPYC)."]}}